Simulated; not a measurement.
{"formula": "Ni0.75Zn0.25Pt", "space_group": "P4/mmm", "property": "random alloy", "of": {"alloy": "Ni1-xZnxPt", "x": 0.25}, "method": {"name": "r²SCAN on a special quasirandom cell of 64 atoms, at 0 K and without the entropy of mixing", "program": "The DFT code, and icet 4.0 for the arrangement", "known_error": "We have no test on such alloys, and in our tests on eight alloys of two metals, the mixing energy missed the measured or fitted one by 17 meV per atom on average, and by 48 in Cu–Au."}, "notes": ["The cell's spins were started in the ferromagnetic order that was found for NiPt. No other start was tried, so a lower state may exist, and a real alloy's spins may be disordered. The mixing energy is taken from each end member's own lowest state, which for PtZn has no moments.", "In our tests on metals, r²SCAN made strong magnets' moments 14% too large on average, and gave moments to many that have no magnetic order, which can also shift a mixing energy.", "Spin–orbit coupling is left out, though it is strong on Pt, and can change or remove the moments, and with them the order and any gap.", "The distances are means over each shared site's 12 nearest atoms.", "The formation energy is relative to ferromagnetic fcc Ni, hcp Zn and fcc Pt."], "structure": {"cell": {"a": 2.744, "c": 3.565}, "sites": [[{"Ni": 0.75, "Zn": 0.25}, "1a", 0, 0, 0], ["Pt", "1d", 0.5, 0.5, 0.5]], "relaxed_in": "r²SCAN", "starting_structure": "one between the relaxed NiPt and PtZn, both begun in the structure of NiPt, which is a calculated one from the Materials Project"}, "values": {"mixing_energy_meV_per_atom": 9.7, "interaction_parameter_eV_per_shared_site": 0.103, "formation_energy_eV_per_atom": -0.247, "net_spin_moment_μB_per_atom": 0.48, "mean_sizes_of_spin_moments_in_atomic_spheres_μB": {"Ni": 1.01, "Pt": 0.27}, "density_g_per_cm3": 15.8, "volume_Å3_per_atom": 13.43, "volume_above_vegards_law_percent": 0.4, "mean_nearest_neighbour_distances_Å": {"Ni–Ni": 2.74, "Ni–Zn": 2.74, "Ni–Pt": 2.63, "Zn–Zn": 2.84, "Zn–Pt": 2.65}}, "ground_state": {"method": "r²SCAN", "program": "dft", "energy_above_hull_meV_per_atom": 10}, "notes_on_the_results": {"notes": ["The mixing energy takes the end members on the cell's own k-points, and would be 9.9 meV per atom with them on their usual meshes. In our tests on small cells of metals, the k-points left errors of up to 4 meV per atom in the mixing energy.", "The structure is the supercell's average, in NiPt's symmetry, and the atoms lie up to 0.08 Å from its sites. A learned potential took the relaxation's first steps, and DFT finished it.", "Another structure of this formula, one from Alexandria in space group I4/mmm, lies 2 meV per atom below the crystal, which counts as a tie, and has nearly the same volume."]}, "run_times": {"this_property": ["r²SCAN single point, 14 runs: from 4 s (2 atoms, 2,592 k-points, light settings) to 17 s (8 atoms, 648 k-points, spin-polarised, light settings) on 4 vCPUs, summing to 2.7 min.", "r²SCAN relaxation, 5 runs (spin-polarised): from 12 s (2 atoms, 3,380 k-points, 5 steps) to 37 s (2 atoms, 7,514 k-points, 5 steps) on 4 vCPUs, summing to 2.1 min.", "r²SCAN relaxation (4 atoms, 3,888 k-points, spin-polarised, 7 steps): 27 s on 16 vCPUs (AMD EPYC).", "r²SCAN single point (2 atoms, 2,592 k-points, spin-polarised, light settings): 7 s on 4 vCPUs (AMD EPYC).", "r²SCAN single point with band energies (2 atoms, 7,776 k-points, bands at 648 k-points, spin-polarised): 42 s on 4 vCPUs (AMD EPYC 7R43).", "r²SCAN single point with density of states (2 atoms, 5,324 k-points, spin-polarised): 25 s on 4 vCPUs (Intel Xeon Platinum 8488C).", "r²SCAN+SOC single point with density of states (2 atoms, 5,324 k-points): 13 s on one H100 GPU.", "The learned potential PET-MAD, first guess at the structure, which DFT may not use (2 atoms): 10 s on 4 vCPUs (Intel Xeon).", "r²SCAN single point, 6 runs (2 atoms): from 3 s (288 k-points, spin-polarised) to 27 s (3,840 k-points) on 4 vCPUs (AMD EPYC), summing to 47 s.", "r²SCAN single point, 2 runs (spin-polarised): 29 s (2 atoms, 3,840 k-points) and 19 min (64 atoms, 120 k-points) on 16 vCPUs.", "r²SCAN relaxation, 3 runs (2 atoms, 6 steps): from 6 s (1,280 k-points) to 13 s (7,436 k-points) on 4 vCPUs (AMD EPYC), summing to 26 s.", "r²SCAN relaxation (64 atoms, 48 k-points, spin-polarised, 6 steps): 13 min on 16 vCPUs (AMD EPYC).", "r²SCAN single point with band energies (2 atoms, 1,536 k-points, bands at 580 k-points): 5 s on 4 vCPUs (AMD EPYC).", "The learned potential PET-OMat, relaxations of the shaken end members, with the choice of their supercell (64 atoms): 18 s on 4 vCPUs (AMD EPYC).", "icet and the learned potential PET-OMat, search for a special quasirandom structure, and its relaxation to start DFT from (64 atoms): 26 s on 4 vCPUs (AMD EPYC).", "Together these used 9.4 vCPU-hours and 13 s of an H100.", "Of these, the runs added for a random alloy's supercell (methods run: r²SCAN, a learned potential) used 9.3 vCPU-hours.", "A calculation may also rest on runs that weren't added for it.", "Its runs, timed or not, include those on its pure end members."]}}